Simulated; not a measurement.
{"formula": "Y2ScNi9", "space_group": "R-3m", "property": "magnetic ground state among collinear orders", "method": {"name": "r²SCAN", "program": "dft", "known_error": "On metals of V to Ni other than oxides and halides in our tests, it told rightly whether a magnet has a net moment or is an antiferromagnet in 82 of 96, made strong magnets' net moments 14% too large on average, and gave moments to 13 of 22 that have no magnetic order. Its competing phases and elements may have used any of our builds. Put on one zero, their energies agreed within 0.13 meV per atom in nine of ten, but about one magnetic run in fifty ended in another state."}, "notes": ["The moments are spins alone, and a site's is that within a sphere whose radius is about 0.4 of its atom's shortest bond.", "A label such as Ni1 counts that element's sites, in the structure's order.", "Moments that are too large can reverse the polarisation's sign, as they do in iron.", "In our tests r²SCAN made most magnetic metals' net moments too large, a few by over half. A weak moment can be several times too large, and even a large one may not be real."], "caution": "Some of these results are doubtful; see the notes after them.", "structure": {"cell": {"a": 4.869, "c": 24.111}, "sites": [["Y", "6c", 0, 0, 0.1371], ["Sc", "3a", 0, 0, 0], ["Ni", "3b", 0, 0, 0.5], ["Ni", "6c", 0, 0, 0.3333], ["Ni", "18h", 0.1662, 0.8338, 0.2531]], "relaxed_in": "r²SCAN", "starting_structure": "a calculated one from the Alexandria database"}, "values": {"magnetic_order": "ferromagnetic", "kind_of_order_is_decided_in_this_method": false, "net_moment_μB_per_formula_unit": 2.06, "magnetisation_T": 0.15, "site_moments_μB": {"Y": -0.05, "Sc": -0.1, "Ni1": 0.12, "Ni2": 0.41, "Ni3": 0.31}, "spin_polarisation_at_fermi_level_percent": -34, "list_of_orders": [{"order": "parallel spins", "energy_meV_per_magnetic_atom": 0}, {"order": "spins opposed in all of the Ni3–Ni3 pairs at 4.40 Å", "energy_meV_per_magnetic_atom": 4.3}, {"order": "no moments", "energy_meV_per_magnetic_atom": 12.8}]}, "ground_state": {"method": "r²SCAN", "program": "dft", "energy_above_hull_meV_per_atom": 47}, "notes_on_the_results": {"notes": ["By their coarse meshes of k-points, the list's energies can be several meV off.", "The polarisation is averaged over about 0.1 eV, and is negative since it favours the minority spin.", "The magnetic order is undecided, since the lowest states are too close to rank with confidence. One of them has opposed spins and no net moment, and the values are for another. DFT often gives a metal weak moments that the real one lacks, so this one's may not be real.", "This is the lowest state found from 34 collinear starts. The list's distances and energies, per magnetic atom, are from rougher runs with fewer k-points, on the structure relaxed from parallel spins. With the full k-points, and relaxed only where that promised a gain, the best other state lies 3.9 meV per magnetic atom higher. The atoms that count as magnetic here are 8/9 of the Ni."]}}